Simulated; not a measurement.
{"formula": "RhPtGa4", "space_group": "P4/mmm", "property": "plasma frequency and Fermi velocity", "method": {"name": "r²SCAN", "program": "The DFT code and BoltzTraP2 26.3.1", "known_error": "In our tests on 28 metals, its plasma frequencies missed the measured ones by 13% in the median and were mostly too high, most of all in the magnets Fe and FeSn, at 1.7 and 2.6 times the measured."}, "notes": ["BoltzTraP2 interpolated the bands from 8832 irreducible k-points. The sums over the Fermi surface are at 300 K, without spin–orbit coupling. The plasma frequency is Drude's, unscreened. All electrons are taken to have one mean free path λ, which isn't calculated. Correlations that make electrons heavier are left out."], "structure": {"cell": {"a": 4.139, "c": 5.969}, "sites": [["Rh", "1a", 0, 0, 0], ["Pt", "1d", 0.5, 0.5, 0.5], ["Ga", "4i", 0, 0.5, 0.2432]], "relaxed_in": "r²SCAN", "starting_structure": "a calculated one from the Alexandria database"}, "values": {"plasma_frequency_eV": 7.6, "rms_fermi_velocity_1e5_m_per_s": 9.57, "resistivity_times_mean_free_path_1e-16_ohm_m2": 8.5, "lowest_plasma_frequency_eV": 7.56, "highest_plasma_frequency_eV": 7.62, "resistivity_times_mean_free_path_along_best_axis_1e-16_ohm_m2": 8.4, "resistivity_times_mean_free_path_along_worst_axis_1e-16_ohm_m2": 8.7}, "ground_state": {"method": "r²SCAN", "program": "dft", "energy_above_hull_meV_per_atom": 52, "magnetic_order": "none"}, "notes_on_the_results": {"notes": ["The plasma frequency is 7.62 eV in the ab plane and 7.56 along c, with a root mean square of 7.60. On their own k-mesh, these sums have 0.41 states per eV and atom at the Fermi level.", "The resistivity times λ is 8.40 × 10⁻¹⁶ Ω m² in the ab plane and 8.70 along c, with a harmonic mean of 8.50."]}, "run_times": {"this_property": ["r²SCAN single point with band energies, 7 runs (6 atoms, 490 k-points): from 11 s (bands at 84 k-points) to 23 s (bands at 320 k-points) on 4 vCPUs (AMD EPYC), summing to 2.0 min.", "r²SCAN single point with band energies, 8 runs (6 atoms, 490 k-points): from 8 s (bands at 468 k-points) to 17 s (bands at 2,208 k-points) on 16 vCPUs (AMD EPYC), summing to 1.9 min.", "BoltzTraP2, band interpolation and Boltzmann transport, 4 runs (6 atoms, 6 bands): from 17 s (84 irreducible k-points) to 27 s (1,224 irreducible k-points) on 4 vCPUs (Intel Xeon), summing to 88 s.", "BoltzTraP2, band interpolation and Boltzmann transport, 2 runs (6 atoms, 6 bands): 69 s (3,300 irreducible k-points) and 6.5 min (8,832 irreducible k-points) on 32 vCPUs (AMD EPYC).", "Together these used 4.8 vCPU-hours."]}}